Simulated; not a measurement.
{"formula": "HfTi2V", "space_group": "P4/mmm", "property": "magnetic ground state among collinear orders", "method": {"name": "r²SCAN", "program": "dft", "known_error": "On metals of V to Ni other than oxides and halides in our tests, it told rightly whether a magnet has a net moment or is an antiferromagnet in 82 of 96, made strong magnets' net moments 14% too large on average, and gave moments to 13 of 22 that have no magnetic order. Its competing phases and elements may have used any of our builds. Put on one zero, their energies agreed within 0.13 meV per atom in nine of ten, but about one magnetic run in fifty ended in another state."}, "notes": ["The moments are spins alone, and a site's is that within a sphere whose radius is about 0.4 of its atom's shortest bond.", "The values with spin–orbit coupling rest on a further run, with no atom moved and the spins started along c. All the others leave it out.", "Plain r²SCAN's moments in the antiferromagnetic metals that we tested were about right where the measured ones are large, but 1 to 2 μB too high where those are about 2 μB or less. Plain r²SCAN also gives moments, small or large, to many metals that have no magnetic order."], "caution": "Some of these results are doubtful; see the notes after them.", "structure": {"cell": {"a": 3.179, "c": 7.13}, "sites": [["Hf", "1a", 0, 0, 0], ["Ti", "2h", 0.5, 0.5, 0.2773], ["V", "1b", 0, 0, 0.5]], "relaxed_in": "r²SCAN", "starting_structure": "a calculated one from the Alexandria database"}, "values": {"magnetic_order": "antiferromagnetic", "kind_of_order_is_decided_in_this_method": true, "net_moment_μB_per_formula_unit": 0.0, "site_moments_μB": {"Hf": [0.18, -0.18], "V": [2.18, -2.18]}, "with_spin_orbit": {"sizes_of_spin_moments_μB": {"Hf": 0.18, "V": 2.18}}, "without_it_on_the_same_k_points": {"sizes_of_spin_moments_μB": {"Hf": 0.19, "V": 2.18}}, "list_of_orders": [{"order": "the ground state's order (spins opposed in all of the V–V pairs at 3.21 Å and none at 6.97 Å)", "energy_meV_per_magnetic_atom": -125}, {"order": "spins opposed in all of the V–V pairs at 3.21 Å and half at 6.97 Å", "energy_meV_per_magnetic_atom": -119}, {"order": "spins opposed in 3/4 of the V–V pairs at 3.21 Å and none at 6.97 Å", "energy_meV_per_magnetic_atom": -113}, {"order": "spins opposed in 3/4 of the V–V pairs at 3.21 Å and half at 6.97 Å", "energy_meV_per_magnetic_atom": -113}, {"order": "parallel spins", "energy_meV_per_magnetic_atom": 0}]}, "ground_state": {"method": "r²SCAN", "program": "dft", "energy_above_hull_meV_per_atom": 43}, "notes_on_the_results": {"notes": ["By their coarse meshes of k-points, the list's energies can be several meV off.", "Spins are opposed in all of the V–V pairs at 3.18 Å and in none at 4.50 Å. The spins form alternating (110) layers, 2.2 Å apart.", "This is the lowest state found from 11 collinear starts. The list's distances and energies, per V, are from rougher runs with fewer k-points, on the structure relaxed from parallel spins. With the two compared states relaxed and with the full k-points, this state lies 163 meV per V below parallel spins. The list leaves out further states, from −112 up."]}}